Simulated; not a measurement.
{"formula": "K2TiGeS5", "space_group": "Cmc2_1", "property": "band gap", "method": {"name": "HSE06, without phonons or spin–orbit coupling, but for the values that name the coupling", "program": "dft", "known_error": "In our tests on 150 semiconductors to which it gave 1 to 4 eV, HSE06 missed the measured gap by 0.3 eV on average, and was up to about 1 eV too narrow in ionic ones."}, "values": {"band_gap_eV": 2.0, "gap_type": "direct", "valence_top_at": "Γ", "conduction_bottom_at": "Γ", "least_direct_gap_eV": 2.0, "band_gap_with_spin_orbit_eV": 2.0}, "structure": {"cell": {"a": 3.615, "b": 18.008, "c": 13.363}, "sites": [["K", "4a", 0, 0.123, 0], ["K", "4a", 0, 0.1366, 0.3681], ["Ti", "4a", 0, 0.2155, 0.6534], ["Ge", "4a", 0, 0.4391, 0.2595], ["S", "4a", 0, 0.0476, 0.6535], ["S", "4a", 0, 0.2982, 0.0388], ["S", "4a", 0, 0.3156, 0.2858], ["S", "4a", 0, 0.3336, 0.6823], ["S", "4a", 0, 0.4978, 0.3963]], "relaxed_in": "r²SCAN+rVV10", "starting_structure": "a calculated one from the Alexandria database"}, "ground_state": {"method": "r²SCAN+rVV10", "program": "dft", "energy_above_hull_meV_per_atom": 39, "band_gap_eV": 1.28, "magnetic_order": "none"}, "notes_on_the_results": {"notes": ["Spin–orbit coupling doesn't change the gap in r²SCAN on this structure, and so is taken not to change HSE06's."]}, "run_times": {"this_property": ["HSE06 single point with band energies (18 atoms, 40 k-points, bands at 2 k-points): 37 s on 32 vCPUs (Intel Xeon).", "r²SCAN single point, 2 runs (18 atoms): 12 s (20 k-points) and 43 s (80 k-points) on 4 vCPUs (Intel Xeon).", "r²SCAN single point with band energies (18 atoms, 20 k-points, bands at 52 k-points): 16 s on 16 vCPUs (Intel Xeon).", "r²SCAN single point with band energies (18 atoms, 20 k-points, bands at 10 k-points): 28 s on 4 vCPUs (Intel Xeon).", "r²SCAN+SOC single point with band energies (18 atoms, 20 k-points, with a search for the band edges over many further k-points): 1.9 min on 16 vCPUs (Intel Xeon).", "Together these used 60 vCPU-minutes.", "Of these, the runs added for a study of the band edges with spin–orbit coupling (methods run: r²SCAN, r²SCAN+SOC) used 40 vCPU-minutes.", "A calculation may also rest on runs that weren't added for it."]}}